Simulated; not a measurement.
{"formula": "AgScCr2O7", "space_group": "C2", "property": "plasma frequency and Fermi velocity", "method": {"name": "r²SCAN+U (U = 1 eV on Cr)", "program": "The DFT code and BoltzTraP2 26.3.1", "known_error": "In our tests on 28 metals, its plasma frequencies missed the measured ones by 13% in the median and were mostly too high, most of all in the magnets Fe and FeSn, at 1.7 and 2.6 times the measured."}, "notes": ["BoltzTraP2 interpolated the bands from 1190 irreducible k-points. The sums over the Fermi surface are at 300 K, without spin–orbit coupling. The plasma frequency is Drude's, unscreened. All electrons are taken to have one mean free path λ, which isn't calculated. Correlations that make electrons heavier are left out.", "These figures depend on the U, and this method can leave a real Mott insulator metallic.", "These are the figures of the magnetic order that is given, and can change much with that order.", "The remaining notes are on the crystal's structure and ground state.", "r²SCAN+U can choose the wrong magnetic order, or give one to a crystal that really has none."], "caution": "Some of these results are doubtful; see the notes after them.", "values": {"plasma_frequency_eV": 0.21, "rms_fermi_velocity_1e5_m_per_s": 0.92, "resistivity_times_mean_free_path_1e-16_ohm_m2": null, "lowest_plasma_frequency_eV": 0.15, "highest_plasma_frequency_eV": 0.29, "resistivity_times_mean_free_path_along_best_axis_1e-16_ohm_m2": 645, "resistivity_times_mean_free_path_along_worst_axis_1e-16_ohm_m2": null, "spin_polarisation_of_current_percent": 100}, "structure": {"cell": {"a": 7.08, "b": 8.684, "c": 4.919, "beta": 102.07}, "sites": [["Ag", "2a", 0, 0, 0], ["Sc", "2a", 0, 0.6125, 0], ["Cr", "4c", 0.212, 0.2785, 0.4159], ["O", "2b", 0, 0.2071, 0.5], ["O", "4c", 0.1219, 0.7871, 0.2852], ["O", "4c", 0.1645, 0.444, 0.2475], ["O", "4c", 0.2307, 0.6395, 0.8001]], "relaxed_in": "r²SCAN+U (U = 1 eV on Cr)", "starting_structure": "a calculated one from the Open Quantum Materials Database"}, "ground_state": {"method": "r²SCAN+U", "program": "dft", "energy_above_hull_meV_per_atom": 79, "magnetic_order": "ferromagnetic"}, "notes_on_the_results": {"notes": ["The plasma frequency is 0.29 eV at 4° from a and 0.15 across that direction, with a root mean square of 0.21.", "The resistivity times λ is 645 × 10⁻¹⁶ Ω m² at 4° from a, 1900 at 4° from the normal to the ab plane and 2100 along b, with a harmonic mean of 1200. A product of over 999 isn't given as a value, since it is only rough, and the k-mesh's noise can make it far too low.", "The mean plasma frequency is 0.21 eV for the majority spin and 0.00 eV for the minority spin, which add in squares. In these sums the two spins have 0.03 and 0.00 states per eV and atom. With one relaxation time, the current's spin polarisation is 100%, in favour of the majority spin.", "A plasma frequency under 0.2 eV may be mostly the k-mesh's noise.", "In this method it has few carriers, whose number rests on a slight overlap of the bands, so these figures are only rough.", "The remaining notes are on the crystal's structure and ground state.", "The crystal comes out as a metal with its U, which suits insulators: a U favours moments, and an order of charges or orbitals that would open a gap can be missed."]}, "run_times": {"this_property": ["r²SCAN+U single point with band energies, 6 runs (11 atoms, 768 k-points, spin-polarised): from 46 s (bands at 161 k-points) to 66 s (bands at 595 k-points) on 16 vCPUs (AMD EPYC), summing to 5.7 min.", "BoltzTraP2, band interpolation and Boltzmann transport, 3 runs (11 atoms, 4 bands): from 3 s (161 irreducible k-points) to 6 s (1,190 irreducible k-points) on 4 vCPUs (AMD EPYC), summing to 14 s.", "Together these used 92 vCPU-minutes."]}}